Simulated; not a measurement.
{"formula": "RuTe8Cl2", "space_group": "C2/c", "property": "orbital make-up of the electronic states", "method": {"name": "r²SCAN+rVV10, with Löwdin's projections of the states", "program": "our DFT code", "known_error": "In our tests on 61 crystals, our DFT code and VASP agreed within 0.05 eV on a centre and 1 point on a share nine times in ten, but another choice of orbitals often changes a share by 10 to 60% of itself, and typically moves a centre by 0.1 eV, or by 0.3 for an early metal's d and 0.7 for a metal's p."}, "notes": ["Our DFT code projects the states on free atoms' orbitals, made orthogonal by Löwdin's method, and our own script averages over energy, so counts and shares are approximate.", "A shell's centre is the mean energy of the middle 80% of its filled states, over all its element's atoms, and its marks are the means around their 10% and 90% points. Its count includes its share of the bonds, so a formally empty shell has one too.", "Energies are from the valence-band top, and states are counted down to −12 eV, or −17 for Te 5s, Te 5p and Cl 3p. A shell may have gaps between its marks, so its centre is a mean and needn't be a level. Weight in a distant band can pull a mark far out, and the centre too.", "The shares of the highest filled and the lowest empty state are means over any states that are degenerate with them. Those within 0.3 eV can differ, since a flatter band nearby can outweigh that state.", "The rest of the states lies in shells that aren't named, such as most elements' outer s, or in no orbital, as between the atoms. Most metals' empty p shells aren't projected on, so their neighbours' counts and shares take in part of that weight.", "These states are calculated without spin–orbit coupling, which would split Te 5p."], "caution": "The crystal's structure or ground state is in some doubt; see the notes after the results.", "values": {"filled_shells": {"Ru 4d": {"electrons_per_atom": 7.5, "centre_eV": -2.44, "lower_mark_eV": -4.9, "upper_mark_eV": -1.0}, "Te 5s": {"electrons_per_atom": 1.9, "centre_eV": -11.53, "lower_mark_eV": -13.6, "upper_mark_eV": -6.9}, "Te 5p": {"electrons_per_atom": 3.9, "centre_eV": -3.35, "lower_mark_eV": null, "upper_mark_eV": -1.0}, "Cl 3p": {"electrons_per_atom": 5.6, "centre_eV": -2.62, "lower_mark_eV": -4.4, "upper_mark_eV": -1.4}}, "shares_within_0.3_eV_of_the_valence_band_top_percent": {"Te 5p": 87, "Cl 3p": 7, "Ru 4d": 2, "Te 5s": 2, "the rest": 2}, "shares_within_0.3_eV_of_the_conduction_band_bottom_percent": {"Te 5p": 83, "Cl 3p": 6, "Ru 4d": 4, "Te 5s": 3, "the rest": 4}, "shares_of_the_highest_filled_state_percent": {"Te 5p": 89, "Cl 3p": 6, "Ru 4d": 1, "Te 5s": 1, "the rest": 2}, "shares_of_the_lowest_empty_state_percent": {"Te 5p": 85, "Cl 3p": 6, "Te 5s": 4, "Ru 4d": 1, "the rest": 4}}, "structure": {"cell": {"a": 9.225, "b": 14.506, "c": 10.558, "beta": 113.27}, "sites": [["Ru", "4a", 0, 0, 0], ["Te", "8f", 0.0616, 0.1539, 0.1469], ["Te", "8f", 0.1323, 0.1125, 0.7116], ["Te", "8f", 0.1499, 0.3583, 0.6331], ["Te", "8f", 0.228, 0.4812, 0.0292], ["Cl", "4c", 0.25, 0.25, 0], ["Cl", "4e", 0, 0.4087, 0.25]], "relaxed_in": "r²SCAN+rVV10", "starting_structure": "a calculated one from the Materials Project"}, "ground_state": {"method": "r²SCAN+rVV10", "program": "our DFT code", "energy_above_hull_meV_per_atom": 14, "magnetic_order": "none"}, "notes_on_the_results": {"notes": ["Part of Te 5p lies far down, among the s bands, which pull its lower mark down to −6.8 eV, so that isn't given as a value.", "The remaining notes are on the crystal's structure and ground state.", "The ground state's band edges weren't searched for again with spin–orbit coupling, so its gap with that may be too wide.", "In r²SCAN+rVV10, a gap as narrow as this crystal's is often half the real one, or less."]}, "run_times": {"this_property": ["Our DFT code, r²SCAN+rVV10 single point with density of states (22 atoms, 48 k-points, 384-point k-mesh for the density of states): 2.2 min on 16 vCPUs (AMD EPYC)."]}}